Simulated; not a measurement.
{"formula": "La5Sb4As", "space_group": "I4/mmm", "property": "optical response and colour of a metal", "method": {"name": "r²SCAN+rVV10", "program": "dft", "known_error": "In our tests on 21 metals, its reflectance near 633 nm missed the measured one by 4 percentage points in the median, but by 19 to 28 in copper, TiN and AuAl₂, and in an earlier test by 38 in VN."}, "notes": ["The spectrum is that of independent particles, without local fields or spin–orbit coupling. The free electrons' damping isn't calculated, but taken as 0.1 eV. The transitions between bands are smeared by 0.1 eV, and their lifetimes, which would smooth peaks and dips, are left out.", "A reflectance is a flat surface's at normal incidence, and the colour is that of its mirror reflection in daylight. They and ε are means over polarisations. The film is free-standing and has that mean ε, and the sunlight is AM1.5G. The sphere is far smaller than the wavelength, and a value for a range is a mean over photon energy. The dip is the lowest clear local minimum from 390 to 750 nm, and its place is only rough.", "r²SCAN+rVV10 misplaces the f levels of La, so the transitions from or to them are unreliable."], "caution": "Some of these results are doubtful; see the notes after them.", "structure": {"cell": {"a": 4.574, "c": 32.286}, "sites": [["La", "2a", 0, 0, 0], ["La", "4e", 0, 0, 0.1999], ["La", "4e", 0, 0, 0.404], ["Sb", "4e", 0, 0, 0.0992], ["Sb", "4e", 0, 0, 0.3014], ["As", "2b", 0, 0, 0.5]], "relaxed_in": "r²SCAN+rVV10", "starting_structure": "a calculated one from the Alexandria database"}, "values": {"unscreened_plasma_energy_of_free_electrons_eV": null, "polarisation_of_plasmon_and_onset": "none, as they are those of the mean ε", "lowest_plasmon_eV": null, "interband_onset_eV": null, "reflectance_percent": {"450 nm": 37, "550 nm": 36, "633 nm": 34, "650 nm": 35}, "permittivity_at_633_nm": {"ε1": 8.6, "ε2": 8.7}, "dip_in_reflectance": {"wavelength_nm": 620, "reflectance_percent": 34}, "interband_ε2": {"0.5 eV": 7.1, "0.75 eV": 11, "1 eV": 11, "1.25 eV": 11, "1.5 eV": 11, "2 eV": 8.6, "3 eV": 11, "5 eV": 9.9}, "colour_CIELAB": {"L*": 66, "a*": -1, "b*": -2, "C*": 2}, "sunlight_absorbed_by_an_opaque_piece_percent": 62, "daylight_through_a_10_nm_film_percent": 41, "width_of_hyperbolic_range_eV": 0.0, "absorption_of_a_small_sphere_in_water_um2_per_um3": {"400 to 700 nm": 11, "700 to 1350 nm": 4.9}, "mean_interband_ε2_from_800_to_2500_nm": 11}, "ground_state": {"method": "r²SCAN+rVV10", "program": "dft", "energy_above_hull_meV_per_atom": 21, "magnetic_order": "none"}, "notes_on_the_results": {"notes": ["In this method it is a semimetal, whose few free carriers depend on how the Fermi level is smeared. Their plasma energy comes out about 0.9 eV (1.0 across c and 0.9 along c), which is too rough to count as a value, and the plasmon gets none either.", "Up to 8 eV, the mean ε₂ of the transitions between bands has local peaks of 11 at 0.9 eV, 12 at 3.6 eV and 10 at 5.1 eV. It is already over 1 at 0.3 eV, the lowest energy that is looked at, so no onset is given.", "Between 0.5 and 5 eV, a small sphere of it in water absorbs with its most prominent peak at 4.28 eV, where its cross-section for each volume is 45 μm² per μm³ and ε is 0.65 + 7.9i for the polarisation that absorbs most. The sphere's plasmon needs ε₁ near −3.5 and a small ε₂.", "The remaining notes are on the crystal's structure and ground state.", "The ground state's bands, in r²SCAN+rVV10, touch or overlap only slightly, and that functional can close a real gap."]}, "run_times": {"this_property": ["r²SCAN+rVV10 single point with independent-particle optics (10 atoms, 200 k-points, 216 bands, k·p interpolation between the k-points): 2.3 min on 4 vCPUs (AMD EPYC)."]}}